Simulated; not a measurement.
{"formula": "TiCoSn", "space_group": "F-43m", "property": "relaxed structure and ground state", "method": {"name": "r²SCAN", "program": "dft", "spin_orbit_shift_from": {"band gap": "r²SCAN+SOC", "formation energy": "r²SCAN+SOC"}, "in_general": "The crystal is relaxed with density functional theory in a plane-wave PAW code, using r²SCAN, a meta-GGA functional, with spin. DFT starts from a learned potential's guess (PET-MAD or PET-OMat) where that lies near the starting structure, and from the starting structure too where the guess goes far. A few collinear magnetic orders are tried wherever a moment survives, and the relaxation keeps the starting symmetry unless such an order lowers it. All this is at 0 K, for perfectly ordered crystals, without zero-point energy, spin–orbit coupling, a Hubbard U or long-range dispersion forces.", "caveats": ["Grey tin, the reference for Sn, really lies about 0.02 eV per atom below white tin, the metal (Mehl et al., arXiv:2010.07168), and r²SCAN makes that 0.13. So a metal's formation energy can be about 0.1 eV too high for each Sn atom, as our fit to measured intermetallics also finds, with a wide scatter. That changes its energy above competing phases only as far as elemental Sn is one of those competing phases.", "In our tests r²SCAN made most magnetic metals' net moments too large, a few by over half. A weak moment can be several times too large, and even a large one may not be real.", "r²SCAN puts the magnetic metals Cr, Fe and Co too low in energy beside many of their compounds, so one that has been made can seem unstable, most of all where that element is among its competing phases. In our tests, the formation energies of CoSb, Co₂P, Zr₂Co, HfCo₂, FeGe, FeSi and Cr₃Si lay about 0.1 to 0.2 eV per atom above measured ones, but those of Pt's alloys with Cr or Fe (CrPt₃, FePt, FePt₃ and Fe₃Pt) lay about as far below."]}, "notes": ["r²SCAN puts the magnetic metals Cr, Fe and Co too low in energy beside many of their compounds, so one that has been made can seem unstable, most of all where that element is among its competing phases. In our tests, the formation energies of CoSb, Co₂P, Zr₂Co, HfCo₂, FeGe, FeSi and Cr₃Si lay about 0.1 to 0.2 eV per atom above measured ones, but those of Pt's alloys with Cr or Fe (CrPt₃, FePt, FePt₃ and Fe₃Pt) lay about as far below. Grey tin, the reference for Sn, really lies about 0.02 eV per atom below white tin, the metal (Mehl et al., arXiv:2010.07168), and r²SCAN makes that 0.13. So a metal's formation energy can be about 0.1 eV too high for each Sn atom, as our fit to measured intermetallics also finds, with a wide scatter. That changes its energy above competing phases only as far as elemental Sn is one of those competing phases.", "In our tests r²SCAN made most magnetic metals' net moments too large, a few by over half. A weak moment can be several times too large, and even a large one may not be real."], "caution": "Some of these results are doubtful; see the notes after them.", "structure": {"cell": {"a": 5.934}, "sites": [["Ti", "4a", 0, 0, 0], ["Co", "4c", 0.25, 0.25, 0.25], ["Sn", "4b", 0.5, 0.5, 0.5]], "relaxed_in": "r²SCAN", "starting_structure": "a calculated one from the Materials Project", "before_relaxation": {"space_group": "F-43m", "cell": {"a": 5.951}, "sites": [["Ti", "4a", 0, 0, 0], ["Co", "4c", 0.25, 0.25, 0.25], ["Sn", "4b", 0.5, 0.5, 0.5]]}}, "values": {"volume_Å3_per_atom": 17.42, "density_g_per_cm3": 7.17, "formation_energy_eV_per_atom": -0.284, "cohesive_energy_eV_per_atom": 4.51, "band_gap_eV": 0.0, "formation_energy_with_spin_orbit_eV_per_atom": -0.284, "band_gap_with_spin_orbit_eV": 0.0, "magnetic_order": "ferrimagnetic", "net_spin_moment_μB_per_formula_unit": 0.56, "largest_atomic_spin_moment_μB": 1.16}, "notes_on_the_results": {"notes": ["Relaxed TiCoSn: space group F-43m, 3 atoms in the primitive cell, 17.42 Å³ per atom, 7.17 g/cm³", "Neighbours: Ti has 4 Co at 2.57 Å and 6 Sn at 2.97 Å. Co has 4 Sn at 2.57 Å and 4 Ti at 2.57 Å. Sn has 4 Co at 2.57 Å and 6 Ti at 2.97 Å.", "Formation energy: −0.284 eV per atom, from ω-Ti (space group P6/mmm, lower in r²SCAN than its usual form), ferromagnetic fcc Co (space group Fm-3m, lower in r²SCAN than its usual form) and grey Sn (space group Fd-3m).", "Magnetism: undecided, since the runs disagree on how the lowest states rank. One has opposed spins and no net moment, and the results here are for another, which is ferrimagnetic, with a net moment of 0.56 μB per formula unit (μ₀M = 0.125 T). Spins are opposed in 2/3 of the Co–Co pairs at 4.20 Å and in none at 5.93 Å. The moments within atomic spheres, whose radii are about 0.4 of each atom's shortest bond and so grow with it, are Ti 0.25; Co 1.16 and −0.86 μB.", "This is the lowest state found from five collinear starts. On the structure relaxed from parallel spins, rougher runs with fewer k-points give the states these energies in meV per Co, by the share of Co–Co pairs that are opposed: this order (2/3 at 4.20 Å and none at 5.93 Å), −21; 2/3 at 4.20 Å and 1/3 at 5.93 Å, −19.0; parallel, 0; half at 4.20 Å and all at 5.93 Å, +25. With each relaxed and with the full k-points, this state lies 29 meV per Co below parallel spins. The list leaves out the state without moments, which lies at +61.", "This order shifts atoms by up to 0.04 Å, which is averaged out in the structure above.", "Band gap (r²SCAN): none, so it is a metal. The density of states at the Fermi level, averaged over about 0.1 eV, is 0.88 per eV per atom. Its spin polarisation is 9%, in favour of the majority spin.", "In r²SCAN it is a metal with spin–orbit coupling and without it. The coupling hardly changes the density of states at the Fermi level.", "Spin moments in μB with the coupling (and without it, on the same k-mesh), started from the ground state's own along c: Ti 0.24 (0.24), Co 0.85 to 1.17 (0.86 to 1.18), net 0.55 (0.55) per formula unit. Orbital moments aren't counted.", "In r²SCAN the coupling hardly changes the formation energy."]}, "run_times": {"this_calculation": ["The learned potential PET-OMat, first guess at the structure, which DFT may not use (3 atoms): 9 s on 4 vCPUs (AMD EPYC).", "r²SCAN single point, 7 runs: from 6 s (3 atoms, 9×9×9 k-mesh, light settings) to 48 s (12 atoms, 216 k-points, spin-polarised, light settings) on 4 vCPUs (Intel Xeon), summing to 2.3 min.", "r²SCAN single point (6 atoms, 2,048 k-points, spin-polarised): 58 s on 16 vCPUs (Intel Xeon).", "r²SCAN relaxation (3 atoms, 9×9×9 k-mesh, spin-polarised, 4 steps): 16 s on 4 vCPUs (Intel Xeon).", "r²SCAN relaxation, 2 runs (spin-polarised): 9 s (3 atoms, 16×16×16 k-mesh, 4 steps) and 56 s (6 atoms, 2,048 k-points, 6 steps) on 16 vCPUs.", "r²SCAN single point (6 atoms, 432 k-points, spin-polarised, light settings): 91 s on 4 vCPUs (Intel Xeon).", "r²SCAN single point with band energies (6 atoms, 2,048 k-points, bands at 207 k-points, spin-polarised): 19 s on 16 vCPUs (AMD EPYC).", "r²SCAN single point with density of states (6 atoms, 245 k-points, 1,960-point k-mesh for the density of states, spin-polarised): 11 s on 16 vCPUs (Intel Xeon).", "r²SCAN+SOC single point with density of states (6 atoms, 245 k-points, 1,960-point k-mesh for the density of states): 1.9 min on 16 vCPUs (Intel Xeon).", "Together these used 88 vCPU-minutes."]}}